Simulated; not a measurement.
{"formula": "BaCrO4", "space_group": "Pnma", "property": "relaxed structure and ground state", "method": {"name": "B3LYP", "program": "dft", "in_general": "The crystal is relaxed with density functional theory in a plane-wave PAW code, using B3LYP, a hybrid functional that was fitted to molecules, with a fifth of exact exchange, with spin. DFT starts from a learned potential's guess (PET-MAD or PET-OMat) where that lies near the starting structure, and from the starting structure too where the guess goes far. A few collinear magnetic orders are tried wherever a moment survives, and the relaxation keeps the starting symmetry unless such an order lowers it. All this is at 0 K, for perfectly ordered crystals, without zero-point energy, spin–orbit coupling, a Hubbard U or long-range dispersion forces. Here r²SCAN relaxes each crystal first and searches its magnetic orders. B3LYP then relaxes it again on a coarser k-mesh, and its energy is corrected to the usual mesh by the change that r²SCAN shows between the two. In HSE06, where we tested it, that leaves an error of about 2 meV per atom in an insulator, and up to 20 in a metal. Where both functionals give a crystal no moments and a gap of over 0.15 eV, and r²SCAN shows that the coarser mesh displaces its structure, that is corrected in the same way."}, "structure": {"cell": {"a": 9.146, "b": 5.727, "c": 7.436}, "sites": [["Ba", "4c", 0.1829, 0.25, 0.1549], ["Cr", "4c", 0.0568, 0.25, 0.6898], ["O", "4c", 0.1787, 0.25, 0.5305], ["O", "4c", 0.3916, 0.25, 0.8898], ["O", "8d", 0.0797, 0.0163, 0.8158]], "relaxed_in": "B3LYP", "starting_structure": "a calculated one from the Materials Project", "before_relaxation": {"space_group": "Pnma", "cell": {"a": 9.153, "b": 5.537, "c": 7.364}, "sites": [["Ba", "4c", 0.1839, 0.25, 0.1549], ["Cr", "4c", 0.0573, 0.25, 0.6943], ["O", "4c", 0.1804, 0.25, 0.5324], ["O", "4c", 0.3895, 0.25, 0.8832], ["O", "8d", 0.0817, 0.0083, 0.8226]]}}, "values": {"volume_Å3_per_atom": 16.23, "density_g_per_cm3": 4.32, "formation_energy_eV_per_atom": -2.482, "band_gap_eV": 4.76, "least_direct_gap_eV": 4.8, "magnetic_order": "none"}, "notes_on_the_results": {"notes": ["Relaxed BaCrO₄: space group Pnma, 24 atoms in the primitive cell, 16.23 Å³ per atom, 4.32 g/cm³", "Neighbours: Ba has 12 O at 2.74 to 3.42 Å. Cr has 4 O (1 at 1.62, 1 at 1.63 and 2 at 1.65 Å) [CrO₄ tetrahedron]. O1 has 1 Cr at 1.63 Å and 3 Ba (1 at 2.79 and 2 at 3.26 Å). O2 has 1 Cr at 1.62 Å and 3 Ba (1 at 2.74 and 2 at 3.42 Å). O3 has 1 Cr at 1.65 Å and 3 Ba (1 at 2.85, 1 at 2.91 and 1 at 3.01 Å). The shortest Ba–Cr distance is 3.65 Å.", "Formation energy: −2.482 eV per atom, from bcc Ba (space group Im-3m), antiferromagnetic bcc Cr (space group Im-3m) and O₂ molecules.", "Magnetism: no moments. No lower state with moments came from a search in r²SCAN, or from a start with high spins in B3LYP.", "r²SCAN had relaxed the crystal to 15.40 Å³ per atom.", "Band gap (B3LYP): 4.76 eV, indirect, from the zone-boundary point k = (0.5, 0, 0.5) to Γ. The least direct gap is 4.80 eV, at Γ. On this structure r²SCAN's gap is 3.30 eV, and its least direct gap is 3.33 eV. Here k is in the reciprocal axes of the conventional cell."]}, "run_times": {"this_calculation": ["r²SCAN single point, 4 runs (24 atoms): from 11 s (12 k-points) to 93 s (24 k-points, spin-polarised) on 4 vCPUs (Intel Xeon), summing to 3.1 min.", "r²SCAN relaxation (24 atoms, 24 k-points, 8 steps): 22 s on 16 vCPUs (AMD EPYC).", "B3LYP single point, 3 runs (24 atoms, 12 k-points): from 51 s to 2.0 min (spin-polarised) on 16 vCPUs (AMD EPYC), summing to 4.3 min.", "PBEsol+U single point (24 atoms, 8 k-points, spin-polarised): 22 s on 4 vCPUs (Intel Xeon).", "B3LYP relaxation (24 atoms, 12 k-points, 9 steps): 6.1 min on 16 vCPUs (AMD EPYC).", "r²SCAN single point with band energies, 2 runs (24 atoms, 24 k-points): 6 s (bands at 23 k-points) and 9 s (bands at 55 k-points) on 16 vCPUs (AMD EPYC).", "B3LYP single point with band energies (24 atoms, 18 k-points, bands at 2 k-points): 64 s on 16 vCPUs (AMD EPYC).", "Together these used 3.5 vCPU-hours."]}}